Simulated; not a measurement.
{"formula": "La2O2Te", "space_group": "I4/mmm", "property": "band gap", "method": {"name": "HSE06, without phonons or spin–orbit coupling, but for the values that name the coupling", "program": "dft", "known_error": "In our tests on 150 semiconductors to which it gave 1 to 4 eV, HSE06 missed the measured gap by 0.3 eV on average, and was up to about 1 eV too narrow in ionic ones."}, "notes": ["HSE06's band edges were sought on its k-mesh, at points where the ground state's bands lie at or near their edges, and where its own levels pointed to a narrower gap. So a place that symmetry doesn't fix is usually taken from those bands, and is only rough.", "The change that spin–orbit coupling makes to the gap is from HSE06 made self-consistent with it.", "In our tests on 16 gaps under 4 eV, HSE06 with the coupling was 0.2 eV narrower than measured on average, and it can be 1 eV narrower in an ionic crystal.", "Coordinates of k are in the reciprocal axes of the conventional cell."], "structure": {"cell": {"a": 4.131, "c": 13.159}, "sites": [["La", "4e", 0, 0, 0.3409], ["O", "4d", 0, 0.5, 0.25], ["Te", "2a", 0, 0, 0]], "relaxed_in": "r²SCAN", "starting_structure": "a measured one from the Crystallography Open Database"}, "values": {"band_gap_eV": 2.78, "gap_type": "indirect", "valence_top_at": "near k = (0.3, 0, 0)", "conduction_bottom_at": "near k = (0.4, 0.4, 1)", "least_direct_gap_eV": 3.06, "least_direct_gap_at": "zone-boundary point k = (0, 0, 1)", "band_gap_with_spin_orbit_eV": 2.58, "least_direct_gap_with_spin_orbit_eV": 2.76}, "ground_state": {"method": "r²SCAN", "program": "dft", "energy_above_hull_meV_per_atom": 0, "band_gap_eV": 2.46, "band_gap_with_spin_orbit_eV": 2.27, "magnetic_order": "none"}, "run_times": {"this_property": ["HSE06 single point with band energies, 2 runs (5 atoms): 14 s (32 k-points, bands at 2 k-points) and 50 s (147 k-points, bands at 4 k-points) on 16 vCPUs.", "HSE06+SOC single point with band energies (5 atoms, 32 k-points, bands at 2 k-points): 42 s on 16 vCPUs (AMD EPYC).", "Together these used 28 vCPU-minutes."]}}